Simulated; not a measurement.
{"material": "amorphous Ti₀.₇Si₀.₃O₁.₄₅N₀.₃₆ on Si", "family": "amorphous insulators on silicon, germanium and other cubic channels", "design": {"channel": "Si", "host": "Ti", "guest": "Si", "share": 0.3, "nitrogen": 0.2}, "what": "one periodic stack of amorphous Ti₀.₇Si₀.₃O₁.₄₅N₀.₃₆ and Si(001), with two interfaces", "formula": "Ti30N18O75Si101", "method": "A stack is periodic, with two abrupt interfaces on Si(001), and has no native oxide, interlayer, hydrogen or fixed charge. The insulator has just enough extra anions to take the electrons of the faces' cut bonds. The insulator was melted and quenched between the faces by the learned potential PET-MAD, with every mass set to 25 u, under restraints that keep the channel whole, its back bonds free of anions, the anions apart and the film unpolarised. Then r²SCAN relaxed it for up to about eight steps at one k-point, with the channel's inner planes held, and lined up the two sides by the potentials at their atoms. The insulator's edges are medians over 6 cells of the glass alone, which PET-MAD quenched and r²SCAN relaxed. They are from PBE0 with 1/ε∞ of exact exchange, in one snapshot of PET-MAD's zero-point and 300 K vibrations. The channel's edges are HSE06's at r²SCAN's lattice, with the valence edge raised as spin–orbit coupling raises r²SCAN's. The code is our DFT code, but for the channel's lattice and spin–orbit shift and the glass's ε∞, which are VASP's.", "check_against_measurements": {"summary": "This method failed its check, against internal photoemission from one group on 12 channels and photoemission from seven groups on silicon. Between channels, a change in the insulator's conduction edge over the channel's valence edge was 0.68 eV off (root mean square), where 0.5 was allowed and predicting no change gives 0.70. A change of insulator was 0.69 eV off for electrons, against 0.64, and 0.87 for holes, against 0.92. Without silica, both were about twice as far off as predicting no change. Against internal photoemission, the conduction edges of insulators other than silica lay 0.5 eV too low on silicon, on average, and 0.5 eV too high on germanium. Barriers for holes were 0.7 eV too high on average, and Al₂O₃'s and HfO₂'s on silicon 0.9 to 2.3 eV too high. Nine of the alloy channels weren't compared, SiGe among them. The channel's gap, which the barrier for electrons subtracts, is unchecked, as are the density, the permittivity and the bonds.", "properties": {}}, "caveats": ["The potential feels no long-range field, and it sets where the ions near the interface end up, and so the interface's dipole. Melting eight pairs again in r²SCAN moved their mean barriers by up to 0.7 eV, and the standard errors leave that out.", "A stack has a gap if r²SCAN gives it over 0.3 eV at its one k-point. The others are averaged in, and the mean is unsound if they are the majority.", "By our own rule, a cell is partly crystallised if its cations' strongest Bragg peak is over half a perfect crystal's. Glassy ones have 0.15 to 0.4 of it, and some lie between.", "The hybrid's gaps of these glasses can miss those of real films by about 2 eV either way. Silica's is 9.9 eV against a measured 8.9 (Afanas'ev and Stesmans, 2000)."], "against_photoemission": "This very pair wasn't compared. In the check's TiO₂ on Si, the barrier for holes is 1.13 eV above one group's measured value. Nitrogen moves the valence edge, and this design may miss by another amount.", "this_stack": {"electron_barrier_ev": 1.323, "hole_barrier_ev": 1.835, "r2scan_gap_at_one_k_point_ev": 0.525}, "mean_of_all_stacks": {"electron_barrier_ev": null, "hole_barrier_ev": null, "percent_with_a_gap": 40.0}, "partly_crystallised": false, "strongest_bragg_peak_of_the_cations": 0.194, "mean_atom_of_the_channel_faces": {"bonds_to_insulator_anions": 1.812, "bonds_to_insulator_cations": 0.0, "bonds_along_the_face": 0.125, "share_with_under_four_bonds": 0.062}, "largest_force_left_ev_angstrom": 0.082, "quench_ps": 14.1, "structure_from_learned_potential": {"lattice_angstrom": [[10.88, 0.0, 0.0], [0.0, 10.88, 0.0], [0.0, 0.0, 32.161]], "sites_fractional": [["Si", 0.9637, 0.979, 0.4291], ["Si", 0.2741, 0.2556, 0.4222], ["Si", 0.0338, 0.5346, 0.4209], ["Si", 0.198, 0.6969, 0.4195], ["Si", 0.5178, 0.0235, 0.4304], ["Si", 0.72, 0.2309, 0.4134], ["Si", 0.4716, 0.4619, 0.4267], ["Si", 0.7735, 0.7737, 0.4205], ["Si", 0.1243, 0.3687, 0.3829], ["Si", 0.3793, 0.1163, 0.3798], ["Si", 0.1162, 0.8742, 0.3847], ["Si", 0.3718, 0.6164, 0.3837], ["Si", 0.611, 0.3766, 0.3757], ["Si", 0.8737, 0.1178, 0.3798], ["Si", 0.6216, 0.8801, 0.3829], ["Si", 0.878, 0.6261, 0.3794], ["Si", 0.9985, 0.2481, 0.3393], ["Si", 0.2462, 0.9939, 0.3403], ["Si", 0.0003, 0.7529, 0.3379], ["Si", 0.249, 0.4948, 0.3393], ["Si", 0.4942, 0.2444, 0.336], ["Si", 0.7456, 0.9978, 0.3378], ["Si", 0.497, 0.7485, 0.3413], ["Si", 0.7492, 0.5001, 0.3384], ["Si", 0.125, 0.125, 0.296], ["Si", 0.375, 0.375, 0.296], ["Si", 0.125, 0.625, 0.296], ["Si", 0.375, 0.875, 0.296], ["Si", 0.625, 0.125, 0.296], ["Si", 0.875, 0.375, 0.296], ["Si", 0.625, 0.625, 0.296], ["Si", 0.875, 0.875, 0.296], ["Si", 0.0, 0.0, 0.2537], ["Si", 0.25, 0.25, 0.2537], ["Si", 0.0, 0.5, 0.2537], ["Si", 0.25, 0.75, 0.2537], ["Si", 0.5, 0.0, 0.2537], ["Si", 0.75, 0.25, 0.2537], ["Si", 0.5, 0.5, 0.2537], ["Si", 0.75, 0.75, 0.2537], ["Si", 0.125, 0.375, 0.2114], ["Si", 0.375, 0.125, 0.2114], ["Si", 0.125, 0.875, 0.2114], ["Si", 0.375, 0.625, 0.2114], ["Si", 0.625, 0.375, 0.2114], ["Si", 0.875, 0.125, 0.2114], ["Si", 0.625, 0.875, 0.2114], ["Si", 0.875, 0.625, 0.2114], ["Si", 0.0, 0.25, 0.1691], ["Si", 0.25, 0.0, 0.1691], ["Si", 0.0, 0.75, 0.1691], ["Si", 0.25, 0.5, 0.1691], ["Si", 0.5, 0.25, 0.1691], ["Si", 0.75, 0.0, 0.1691], ["Si", 0.5, 0.75, 0.1691], ["Si", 0.75, 0.5, 0.1691], ["Si", 0.125, 0.125, 0.1269], ["Si", 0.375, 0.375, 0.1269], ["Si", 0.125, 0.625, 0.1269], ["Si", 0.375, 0.875, 0.1269], ["Si", 0.625, 0.125, 0.1269], ["Si", 0.875, 0.375, 0.1269], ["Si", 0.625, 0.625, 0.1269], ["Si", 0.875, 0.875, 0.1269], ["Si", 0.0038, 0.002, 0.0838], ["Si", 0.2471, 0.2499, 0.0849], ["Si", 0.9938, 0.5083, 0.0849], ["Si", 0.243, 0.7542, 0.0841], ["Si", 0.4995, 0.0028, 0.0851], ["Si", 0.7491, 0.2518, 0.0837], ["Si", 0.5045, 0.4986, 0.0842], ["Si", 0.744, 0.7531, 0.0844], ["Si", 0.1154, 0.3779, 0.0446], ["Si", 0.3736, 0.125, 0.0431], ["Si", 0.1207, 0.8758, 0.0384], ["Si", 0.3818, 0.6372, 0.0452], ["Si", 0.6266, 0.3754, 0.0392], ["Si", 0.8869, 0.1369, 0.0429], ["Si", 0.6265, 0.886, 0.0418], ["Si", 0.867, 0.6302, 0.0416], ["Si", 0.9872, 0.2791, 0.9959], ["Si", 0.2766, 0.9778, 0.0003], ["Si", 0.9556, 0.7848, 0.9995], ["Si", 0.2715, 0.4844, 0.0143], ["Si", 0.4698, 0.2744, 0.0016], ["Si", 0.7649, 0.0104, 0.0025], ["Si", 0.4846, 0.7756, 0.0004], ["Si", 0.7729, 0.4817, 0.9977], ["O", 0.2383, 0.0431, 0.9569], ["N", 0.059, 0.2457, 0.95], ["O", 0.1514, 0.7555, 0.7666], ["O", 0.7938, 0.9075, 0.8327], ["O", 0.2177, 0.9764, 0.5978], ["N", 0.8593, 0.6599, 0.6585], ["O", 0.836, 0.5403, 0.8229], ["Si", 0.006, 0.7174, 0.6471], ["O", 0.2573, 0.9582, 0.7498], ["Ti", 0.5071, 0.4022, 0.6091], ["O", 0.5299, 0.7041, 0.9591], ["Ti", 0.6849, 0.1181, 0.9126], ["Si", 0.0561, 0.4974, 0.5905], ["O", 0.9618, 0.5505, 0.7477], ["O", 0.7626, 0.5093, 0.5941], ["N", 0.3736, 0.1564, 0.5591], ["Si", 0.8867, 0.1889, 0.7662], ["O", 0.9822, 0.497, 0.4671], ["O", 0.2863, 0.0402, 0.8332], ["Ti", 0.8229, 0.484, 0.7702], ["N", 0.8763, 0.8596, 0.4468], ["Ti", 0.0902, 0.0062, 0.6332], ["Ti", 0.1978, 0.783, 0.5179], ["O", 0.2466, 0.9434, 0.5175], ["O", 0.596, 0.2409, 0.8816], ["O", 0.4061, 0.0278, 0.6501], ["Ti", 0.3158, 0.0817, 0.503], ["N", 0.1496, 0.3618, 0.6837], ["Si", 0.3076, 0.3522, 0.6786], ["Ti", 0.1094, 0.586, 0.7699], ["O", 0.5046, 0.0226, 0.7271], ["O", 0.9683, 0.4157, 0.6219], ["O", 0.8603, 0.8972, 0.9902], ["N", 0.3655, 0.3624, 0.4402], ["O", 0.926, 0.1297, 0.8104], ["O", 0.1017, 0.7234, 0.6866], ["Ti", 0.6082, 0.6121, 0.9207], ["Ti", 0.2197, 0.9043, 0.8065], ["Si", 0.6011, 0.6814, 0.7451], ["Ti", 0.9793, 0.1576, 0.5191], ["Si", 0.2358, 0.1756, 0.8444], ["O", 0.5904, 0.2395, 0.5178], ["O", 0.439, 0.8436, 0.5741], ["N", 0.7611, 0.5269, 0.5115], ["O", 0.2995, 0.781, 0.8342], ["Si", 0.8716, 0.0119, 0.6976], ["O", 0.6028, 0.4695, 0.6535], ["Ti", 0.7095, 0.7622, 0.662], ["Ti", 0.6656, 0.85, 0.8639], ["O", 0.6868, 0.5604, 0.7516], ["Si", 0.9086, 0.7602, 0.9094], ["N", 0.7077, 0.1064, 0.9678], ["N", 0.7983, 0.0862, 0.7381], ["O", 0.6809, 0.701, 0.4516], ["N", 0.5828, 0.7038, 0.5284], ["O", 0.1758, 0.4139, 0.5804], ["Ti", 0.893, 0.9028, 0.5135], ["Ti", 0.6696, 0.3733, 0.4957], ["Si", 0.5329, 0.1753, 0.5587], ["O", 0.5632, 0.6908, 0.8688], ["O", 0.8792, 0.3808, 0.9865], ["O", 0.6722, 0.8107, 0.7537], ["O", 0.0799, 0.5472, 0.8227], ["O", 0.6229, 0.9684, 0.8983], ["N", 0.4663, 0.9936, 0.4805], ["Ti", 0.4699, 0.313, 0.9041], ["N", 0.3115, 0.2469, 0.8851], ["Ti", 0.4575, 0.7402, 0.8257], ["O", 0.1129, 0.1904, 0.6213], ["O", 0.2399, 0.7296, 0.4669], ["O", 0.757, 0.7436, 0.9062], ["Ti", 0.9288, 0.9925, 0.8472], ["O", 0.0132, 0.2275, 0.738], ["Ti", 0.2178, 0.2514, 0.5822], ["O", 0.509, 0.479, 0.9106], ["O", 0.8377, 0.7683, 0.5505], ["Ti", 0.5656, 0.9025, 0.5242], ["Ti", 0.6622, 0.9684, 0.7322], ["Si", 0.6412, 0.6128, 0.4889], ["O", 0.2889, 0.6677, 0.5501], ["O", 0.8969, 0.318, 0.5186], ["O", 0.3917, 0.4743, 0.6928], ["O", 0.4983, 0.4882, 0.5632], ["O", 0.1061, 0.1467, 0.8747], ["O", 0.7218, 0.5348, 0.9544], ["Ti", 0.9657, 0.2501, 0.8945], ["Ti", 0.1978, 0.1744, 0.9254], ["O", 0.4235, 0.606, 0.6269], ["Ti", 0.3851, 0.9934, 0.5967], ["O", 0.0018, 0.8609, 0.6305], ["O", 0.9459, 0.8985, 0.8969], ["O", 0.3614, 0.3822, 0.9935], ["O", 0.9744, 0.7251, 0.954], ["Ti", 0.1244, 0.8583, 0.7201], ["N", 0.5604, 0.4909, 0.4701], ["N", 0.3177, 0.2256, 0.7131], ["O", 0.5665, 0.0308, 0.5667], ["O", 0.9482, 0.099, 0.6648], ["O", 0.8407, 0.1311, 0.8886], ["O", 0.0749, 0.6291, 0.6131], ["O", 0.0388, 0.8055, 0.5168], ["O", 0.2025, 0.2458, 0.8022], ["O", 0.0636, 0.9244, 0.8216], ["O", 0.8576, 0.3665, 0.6841], ["Ti", 0.8135, 0.489, 0.6464], ["O", 0.7138, 0.9284, 0.5077], ["O", 0.5414, 0.8775, 0.8238], ["O", 0.4829, 0.6672, 0.7755], ["N", 0.5665, 0.685, 0.6931], ["O", 0.2067, 0.4558, 0.7571], ["O", 0.3551, 0.328, 0.6301], ["O", 0.9739, 0.9213, 0.7204], ["O", 0.3766, 0.8725, 0.9874], ["Si", 0.9586, 0.5336, 0.8526], ["O", 0.1837, 0.981, 0.6789], ["Ti", 0.4385, 0.6657, 0.5716], ["Ti", 0.3501, 0.0553, 0.7063], ["Si", 0.9106, 0.466, 0.5103], ["O", 0.1421, 0.1911, 0.5357], ["O", 0.627, 0.1273, 0.4322], ["N", 0.746, 0.9255, 0.6806], ["Si", 0.4921, 0.5667, 0.6702], ["Ti", 0.0055, 0.2896, 0.6685], ["O", 0.9185, 0.0337, 0.5513], ["O", 0.581, 0.2585, 0.5974], ["O", 0.4854, 0.2298, 0.954], ["O", 0.2408, 0.1529, 0.4583], ["O", 0.9909, 0.5284, 0.5467], ["N", 0.9819, 0.0559, 0.4746], ["O", 0.9661, 0.657, 0.8798], ["Ti", 0.7309, 0.6597, 0.5659], ["N", 0.9559, 0.3991, 0.8782], ["Ti", 0.1759, 0.2946, 0.7469], ["O", 0.8159, 0.3184, 0.774], ["O", 0.7586, 0.3188, 0.4522], ["O", 0.6506, 0.7404, 0.6102]]}, "structure_after_r2scan": {"lattice_angstrom": [[10.88, 0.0, 0.0], [0.0, 10.88, 0.0], [0.0, 0.0, 32.161]], "sites_fractional": [["Si", 0.9648, 0.9795, 0.4284], ["Si", 0.2776, 0.2547, 0.4223], ["Si", 0.0378, 0.5356, 0.4212], ["Si", 0.2035, 0.6965, 0.419], ["Si", 0.52, 0.0203, 0.43], ["Si", 0.7222, 0.2264, 0.4118], ["Si", 0.4852, 0.4605, 0.4281], ["Si", 0.7721, 0.7717, 0.4217], ["Si", 0.1256, 0.3698, 0.3832], ["Si", 0.3809, 0.1119, 0.3794], ["Si", 0.119, 0.8726, 0.3846], ["Si", 0.3768, 0.6148, 0.3836], ["Si", 0.6156, 0.3751, 0.3747], ["Si", 0.8761, 0.1162, 0.3784], ["Si", 0.6215, 0.8774, 0.3825], ["Si", 0.879, 0.6244, 0.3804], ["Si", 0.0002, 0.2492, 0.3392], ["Si", 0.2457, 0.9933, 0.3398], ["Si", 0.9996, 0.7522, 0.3384], ["Si", 0.251, 0.4945, 0.3396], ["Si", 0.4939, 0.2441, 0.3367], ["Si", 0.7451, 0.9968, 0.3378], ["Si", 0.4974, 0.7477, 0.3407], ["Si", 0.751, 0.5015, 0.3382], ["Si", 0.125, 0.125, 0.296], ["Si", 0.375, 0.375, 0.296], ["Si", 0.125, 0.625, 0.296], ["Si", 0.375, 0.875, 0.296], ["Si", 0.625, 0.125, 0.296], ["Si", 0.875, 0.375, 0.296], ["Si", 0.625, 0.625, 0.296], ["Si", 0.875, 0.875, 0.296], ["Si", 0.0, 0.0, 0.2537], ["Si", 0.25, 0.25, 0.2537], ["Si", 0.0, 0.5, 0.2537], ["Si", 0.25, 0.75, 0.2537], ["Si", 0.5, 0.0, 0.2537], ["Si", 0.75, 0.25, 0.2537], ["Si", 0.5, 0.5, 0.2537], ["Si", 0.75, 0.75, 0.2537], ["Si", 0.125, 0.375, 0.2114], ["Si", 0.375, 0.125, 0.2114], ["Si", 0.125, 0.875, 0.2114], ["Si", 0.375, 0.625, 0.2114], ["Si", 0.625, 0.375, 0.2114], ["Si", 0.875, 0.125, 0.2114], ["Si", 0.625, 0.875, 0.2114], ["Si", 0.875, 0.625, 0.2114], ["Si", 0.0, 0.25, 0.1691], ["Si", 0.25, 0.0, 0.1691], ["Si", 0.0, 0.75, 0.1691], ["Si", 0.25, 0.5, 0.1691], ["Si", 0.5, 0.25, 0.1691], ["Si", 0.75, 0.0, 0.1691], ["Si", 0.5, 0.75, 0.1691], ["Si", 0.75, 0.5, 0.1691], ["Si", 0.125, 0.125, 0.1269], ["Si", 0.375, 0.375, 0.1269], ["Si", 0.125, 0.625, 0.1269], ["Si", 0.375, 0.875, 0.1269], ["Si", 0.625, 0.125, 0.1269], ["Si", 0.875, 0.375, 0.1269], ["Si", 0.625, 0.625, 0.1269], ["Si", 0.875, 0.875, 0.1269], ["Si", 0.0059, 0.001, 0.0837], ["Si", 0.2491, 0.2476, 0.0857], ["Si", 0.9929, 0.5086, 0.0861], ["Si", 0.2446, 0.7554, 0.0846], ["Si", 0.5009, 0.0008, 0.0853], ["Si", 0.7528, 0.249, 0.0829], ["Si", 0.5082, 0.4947, 0.0832], ["Si", 0.745, 0.7511, 0.0843], ["Si", 0.1176, 0.3793, 0.0475], ["Si", 0.3719, 0.1207, 0.0435], ["Si", 0.1231, 0.8751, 0.0379], ["Si", 0.3906, 0.6458, 0.0465], ["Si", 0.6303, 0.3685, 0.0363], ["Si", 0.8936, 0.1359, 0.0418], ["Si", 0.6305, 0.8868, 0.0419], ["Si", 0.8681, 0.6266, 0.0416], ["Si", 0.0047, 0.2782, 0.9963], ["Si", 0.2806, 0.9741, 0.999], ["Si", 0.957, 0.7827, 0.0006], ["Si", 0.2803, 0.4866, 0.0224], ["Si", 0.4619, 0.2705, 0.0016], ["Si", 0.7692, 0.0089, 0.0027], ["Si", 0.4935, 0.7768, 0.9995], ["Si", 0.7842, 0.4732, 0.9968], ["O", 0.2493, 0.0401, 0.9549], ["N", 0.0929, 0.2489, 0.9529], ["O", 0.1667, 0.75, 0.7661], ["O", 0.8121, 0.8969, 0.8304], ["O", 0.2321, 0.015, 0.5978], ["N", 0.8815, 0.6624, 0.6581], ["O", 0.8549, 0.5309, 0.8258], ["Si", 0.028, 0.7179, 0.6455], ["O", 0.2751, 0.9523, 0.7493], ["Ti", 0.5031, 0.3853, 0.6072], ["O", 0.5436, 0.7033, 0.9592], ["Ti", 0.7119, 0.102, 0.9115], ["Si", 0.0775, 0.4938, 0.5898], ["O", 0.9748, 0.5415, 0.7491], ["O", 0.7668, 0.5141, 0.5963], ["N", 0.3843, 0.1576, 0.5551], ["Si", 0.9, 0.1822, 0.7676], ["O", 0.992, 0.4983, 0.4679], ["O", 0.3065, 0.0368, 0.8323], ["Ti", 0.8364, 0.4776, 0.773], ["N", 0.874, 0.8635, 0.4456], ["Ti", 0.1021, 0.0109, 0.6347], ["Ti", 0.1973, 0.7813, 0.5162], ["O", 0.2461, 0.9413, 0.5189], ["O", 0.6195, 0.2292, 0.8886], ["O", 0.4231, 0.0253, 0.6505], ["Ti", 0.3202, 0.0761, 0.5022], ["N", 0.1555, 0.3562, 0.6847], ["Si", 0.3122, 0.347, 0.6786], ["Ti", 0.1236, 0.5807, 0.77], ["O", 0.5199, 0.0192, 0.7278], ["O", 0.9865, 0.4164, 0.6215], ["O", 0.8612, 0.8935, 0.9893], ["N", 0.3751, 0.361, 0.4355], ["O", 0.9419, 0.1218, 0.8113], ["O", 0.1233, 0.722, 0.6849], ["Ti", 0.6225, 0.609, 0.9206], ["Ti", 0.2378, 0.9018, 0.8063], ["Si", 0.613, 0.6706, 0.7444], ["Ti", 0.9779, 0.1564, 0.5181], ["Si", 0.2553, 0.1721, 0.8435], ["O", 0.6064, 0.2331, 0.5136], ["O", 0.44, 0.8465, 0.5722], ["N", 0.7718, 0.5293, 0.5119], ["O", 0.3167, 0.7778, 0.8339], ["Si", 0.8857, 0.0041, 0.6997], ["O", 0.5862, 0.462, 0.6486], ["Ti", 0.7272, 0.7574, 0.6645], ["Ti", 0.6849, 0.838, 0.8619], ["O", 0.6999, 0.5535, 0.7548], ["Si", 0.9239, 0.7453, 0.9098], ["N", 0.7079, 0.1013, 0.9669], ["N", 0.8129, 0.0783, 0.7399], ["O", 0.6806, 0.7011, 0.4535], ["N", 0.5865, 0.6986, 0.5309], ["O", 0.1915, 0.4029, 0.5802], ["Ti", 0.8916, 0.9, 0.5125], ["Ti", 0.6942, 0.3659, 0.4951], ["Si", 0.5436, 0.1726, 0.5541], ["O", 0.5778, 0.682, 0.8679], ["O", 0.8921, 0.3735, 0.9845], ["O", 0.6846, 0.8008, 0.7516], ["O", 0.0985, 0.5444, 0.8232], ["O", 0.6443, 0.9534, 0.8974], ["N", 0.467, 0.9892, 0.4796], ["Ti", 0.4862, 0.3098, 0.9031], ["N", 0.3393, 0.2536, 0.8792], ["Ti", 0.4727, 0.733, 0.8252], ["O", 0.1065, 0.1944, 0.6225], ["O", 0.2492, 0.7291, 0.4659], ["O", 0.7728, 0.7286, 0.9043], ["Ti", 0.9443, 0.9828, 0.8476], ["O", 0.0224, 0.2225, 0.7379], ["Ti", 0.2212, 0.2357, 0.5822], ["O", 0.5243, 0.4741, 0.9112], ["O", 0.8436, 0.7693, 0.55], ["Ti", 0.5658, 0.896, 0.5237], ["Ti", 0.6754, 0.9624, 0.7333], ["Si", 0.6479, 0.6091, 0.4911], ["O", 0.283, 0.6697, 0.5502], ["O", 0.8912, 0.3222, 0.5177], ["O", 0.3872, 0.4764, 0.6896], ["O", 0.4804, 0.4898, 0.5656], ["O", 0.14, 0.1488, 0.8787], ["O", 0.7358, 0.5292, 0.9536], ["Ti", 0.9964, 0.2389, 0.8979], ["Ti", 0.2411, 0.1874, 0.9295], ["O", 0.4214, 0.6349, 0.6287], ["Ti", 0.401, 0.9973, 0.5965], ["O", 0.026, 0.8596, 0.6274], ["O", 0.961, 0.882, 0.8957], ["O", 0.3659, 0.3903, 0.9987], ["O", 0.9805, 0.7179, 0.9562], ["Ti", 0.1424, 0.8529, 0.7199], ["N", 0.5744, 0.4835, 0.4714], ["N", 0.3281, 0.2223, 0.7135], ["O", 0.5734, 0.0286, 0.5647], ["O", 0.9597, 0.0913, 0.6666], ["O", 0.8734, 0.1155, 0.8909], ["O", 0.0956, 0.6257, 0.6121], ["O", 0.0388, 0.8044, 0.5119], ["O", 0.2098, 0.2354, 0.8013], ["O", 0.0824, 0.921, 0.8222], ["O", 0.864, 0.3645, 0.6823], ["Ti", 0.8447, 0.4902, 0.6447], ["O", 0.7132, 0.9219, 0.5062], ["O", 0.5605, 0.8683, 0.8222], ["O", 0.4931, 0.6608, 0.7745], ["N", 0.5836, 0.6693, 0.6925], ["O", 0.2202, 0.4502, 0.7575], ["O", 0.3576, 0.3104, 0.6307], ["O", 0.9897, 0.9125, 0.7207], ["O", 0.3825, 0.8697, 0.9866], ["Si", 0.9807, 0.5206, 0.8538], ["O", 0.1993, 0.9795, 0.6788], ["Ti", 0.4333, 0.6624, 0.572], ["Ti", 0.365, 0.0525, 0.7063], ["Si", 0.9189, 0.4705, 0.5111], ["O", 0.1392, 0.1871, 0.536], ["O", 0.6263, 0.1269, 0.431], ["N", 0.7595, 0.9214, 0.682], ["Si", 0.4908, 0.5674, 0.6676], ["Ti", 0.0142, 0.2822, 0.6697], ["O", 0.9156, 0.0327, 0.5491], ["O", 0.594, 0.2546, 0.5926], ["O", 0.4347, 0.2294, 0.9528], ["O", 0.2449, 0.1568, 0.4592], ["O", 0.0067, 0.5236, 0.5469], ["N", 0.9842, 0.0613, 0.4728], ["O", 0.9877, 0.6369, 0.8842], ["Ti", 0.7355, 0.6653, 0.5692], ["N", 0.9853, 0.3824, 0.8771], ["Ti", 0.1858, 0.2897, 0.7473], ["O", 0.8287, 0.3115, 0.7756], ["O", 0.7713, 0.3137, 0.4491], ["O", 0.6659, 0.7526, 0.6128]]}, "definitions": "The barrier for holes is the channel's valence edge less the insulator's, and that for electrons is the insulator's conduction edge less the channel's. By our own rule, the glass's valence edge passes over one filled level for every 20 anions, which in oxides usually puts it 0.2 to 0.7 eV under the highest, and with nitrogen can put it further. Its conduction edge passes over up to as many empty levels that are spread over fewer than ten atoms.", "notes_on_the_results": {"why_null": "Most of this design's stacks have no gap, so charge can cross their interfaces and pin the line-up. The mean barriers are left null, as are those of each stack with no gap."}, "run_times": ["r²SCAN and HSE06 on the channel's crystal in our DFT code (8 atoms): 26 s on 16 vCPUs (Intel Xeon).", "melt, quench and vibrations of the glass with PET-MAD, 6 runs (113 atoms): 839 to 3,298 s each on 4 vCPUs (AMD EPYC, Intel Xeon).", "r²SCAN relaxation of the glass in our DFT code, 6 runs (113 atoms): 209 to 573 s each on 16 vCPUs (AMD EPYC).", "levels of the glass in our DFT code, once with HSE06 and twice with dielectric-dependent PBE0, 6 runs (113 atoms): 339 to 534 s each on 16 vCPUs (AMD EPYC, Intel Xeon).", "melt and quench of the insulator on the channel with PET-MAD, 10 runs (224 atoms): 439 to 985 s each on 16 vCPUs (AMD EPYC, Intel Xeon).", "r²SCAN relaxation of the stack in our DFT code, 10 runs (224 atoms): 109 to 257 s each on 16 vCPUs (AMD EPYC, Intel Xeon)."]}